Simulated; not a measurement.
{"series": "Guests making the same hops into vacancies of amorphous Cu₅₀Ta₅₀, in which only the guest changes", "guest": "Ir", "host": "amorphous Cu₅₀Ta₅₀", "what": "One Ir atom on a site of Cu or Ta, hopping into a vacancy of that site's element beside it. A real glass needn't diffuse by vacancies, which can close up, above all when it's warm.", "method": "Plane-wave PAW DFT in our DFT code, in neutral cells at the host's own lattice, with a Gaussian smearing of 0.1 eV and no vibrational terms. r²SCAN relaxed the atoms to about 0.025 eV/Å, and ran climbing-image elastic bands to 0.06, at the one k-point (¼, ¼, ¼) and without the program's default test that a top has only one unstable direction. Its energies are single points with a search for lower electronic states, on a shifted 2×2×2 mesh, with a smooth cutoff centred on 570 eV, and are extrapolated to no smearing. PBEsol and RPBE have the same structures, scaled to the host's volume in that functional, with no relaxation or search of their own, so a very low barrier can come out negative. They start from r²SCAN's state, or for a foreign guest from V to Ni afresh, with a moment on it.", "search": "The learned potential PET-MAD-S 1.6 tried 24 random vacancies, each with up to three of its nearest like atoms. 12 stayed open at both ends of a hop with a barrier, and each took its easiest such hop. r²SCAN ran 10 of them for the host's own atom, and these are among those that it confirmed. So they aren't a fair sample of all its sites, and probably favour that atom over a guest. A guest starts from that atom's band. The potential also relaxed three bowed paths for it, and r²SCAN ran the lowest that went another way, if that was about as low. Other neighbours' hops, and the vacancy's way back round the guest, weren't tried.", "definitions": "The substitution energy is that of exchanging a host atom for the guest, with both elements as reservoirs. It and the binding count from any lower state to which the host relaxed once its atom was put back (host_settled_by_eV). A vacancy's formation energy is against its own element too. The binding is positive where the guest makes the vacancy cheaper to form. The barrier is the path's top over its start. The activation over the host's own atom is the guest's barrier, less that atom's on the same hop and less the binding. An element's reference is its crystal, relaxed in each functional: face-centred cubic Ir; face-centred cubic Cu; body-centred cubic Ta. A rate is (kT/h) exp(−barrier/kT), with that prefactor assumed, for a guest that is already at the start. It ignores the hop back, and so is no rate of diffusion. Neighbours lie within 0.45 Å of the sum of the two covalent radii. Charges and volumes are Bader's, and are null where the program warned of unstable basins at or beside the guest, and for Be, whose charges proved erratic. Moments are Hirshfeld's, and in a host that is otherwise no magnet a small one on the cell alone may be an artefact. atoms_near lists those within 3.6 Å of the guest, by their x, y and z from it in Å. band is at the one k-point, and gives each image's distance of the guest from its start in Å, and its energy in eV. Of the other bands, an unfinished one was usually stopped as too high, so its top is no saddle, and one to no well ends under 0.05 eV below its top. band's_warnings are the program's own codes. estimated_change_at_a_relaxed_volume_eV comes from the pressures and the bulk modulus, and isn't included in any value.", "lab_check": "This missed its check. In 14 cases in glasses of metals alone, changes between guests in the main method's mean activation over the host's own atom were set against those in measured activation energies of diffusion (Hahn et al., 1987; Dörner and Mehrer, 1991; Sharma et al., 1994; Faupel et al., 2003). They were off by a mean of 0.28 eV, or 99% of their measured size, and 3 of the 6 over 0.3 eV had the right sign. No barrier, binding, substitution energy or vacancy's energy was checked by itself.", "known_errors": "Sites differ, and one guest's barriers in one host scatter by a median 60% of their mean. A missed path leaves a barrier too high. Twice as many bowed paths from another seed moved 48 barriers by a mean of 0.000 eV (0.0% of their mean size). Going from the one k-point to the mesh moved 1309 barriers of voids and vacancies by a mean of 0.05 eV (5% of their mean size), and a 3×3×3 mesh then moved 16 voids' barriers by a mean of 0.02 eV (1% of their mean size). VASP's r²SCAN, on the same structures, differed from 23 barriers by a mean of 0.005 eV (0.5% of their mean size). The test of a top's order left 13 voids' barriers unchanged, 12 of them in metallic glasses. Three more, in trial cells of nitrides, gave no comparison, as the repeat found a lower start. No larger cell was tried.", "the_host": {"cells": "3 periodic cells with no surface, chosen from four or five for a low energy and no strong Bragg peak, though so small a cell can be partly ordered or demixed. Learned potentials quenched them from the melt (NEP89, under 1 GPa, at about 2 K/ps; PET-MAD-S 1.6 at about 50 K/ps). The learned PET-MAD-S 1.6 annealed each briefly and kept whichever of 550 or more local disturbances, swaps of unlike atoms among them, lowered it, and r²SCAN relaxed it to about zero stress. Such a glass can still settle further, and a deposited film can be more porous, less pure or crystalline.", "atoms_in_a_cell": {"Cu": 50, "Ta": 50}, "in_r²SCAN_without_spin": {"density_g_cm3": 13.54, "one_cell's_rough_bulk_modulus_GPa": 190, "states_at_the_Fermi_level_per_eV_and_atom": 0.66}}, "over_the_hops": {"on_Cu_sites": {"substitution_energy_eV": {"count": 2, "mean": {"r²SCAN": -1.37, "PBEsol": -1.18, "RPBE": -1.29}, "r²SCAN's_range": [-1.53, -1.21], "r²SCAN's_standard_error": 0.16, "methods'_agreement_beyond_0.05_eV": {"on_each_member's_sign": {"agree": 2, "disagree": 0}, "on_each_pair's_order": {"agree": 1, "disagree": 0}}}, "binding_to_the_vacancy_eV": {"count": 2, "mean": {"r²SCAN": 0.09, "PBEsol": 0.07, "RPBE": 0.06}, "r²SCAN's_range": [0.05, 0.12], "r²SCAN's_standard_error": 0.03, "methods'_agreement_beyond_0.05_eV": {"on_each_member's_sign": {"agree": 1, "disagree": 0, "too_close_to_tell": 1}, "on_each_pair's_order": {"agree": 0, "disagree": 0, "too_close_to_tell": 1}}}, "barrier_eV": {"count": 2, "mean": {"r²SCAN": 1.0, "PBEsol": 0.91, "RPBE": 0.82}, "r²SCAN's_range": [0.48, 1.51], "r²SCAN's_standard_error": 0.51, "methods'_agreement_beyond_0.05_eV": {"on_each_member's_sign": {"agree": 2, "disagree": 0}, "on_each_pair's_order": {"agree": 1, "disagree": 0}}}, "activation_over_the_host's_own_atom_eV": {"count": 2, "mean": {"r²SCAN": 0.14, "PBEsol": 0.11, "RPBE": 0.16}, "r²SCAN's_range": [-0.04, 0.32], "r²SCAN's_standard_error": 0.18, "methods'_agreement_beyond_0.05_eV": {"on_each_member's_sign": {"agree": 1, "disagree": 0, "too_close_to_tell": 1}, "on_each_pair's_order": {"agree": 1, "disagree": 0}}}}, "on_Ta_sites": {"substitution_energy_eV": {"count": 2, "mean": {"r²SCAN": -1.09, "PBEsol": -0.95, "RPBE": -0.97}, "r²SCAN's_range": [-1.23, -0.95], "r²SCAN's_standard_error": 0.14, "methods'_agreement_beyond_0.05_eV": {"on_each_member's_sign": {"agree": 2, "disagree": 0}, "on_each_pair's_order": {"agree": 1, "disagree": 0}}}, "binding_to_the_vacancy_eV": null, "barrier_eV": null, "activation_over_the_host's_own_atom_eV": null}}, "hops": [{"hop": 1, "cell": 1, "between_sites_of": "Cu", "barrier_eV": {"r²SCAN": 0.48, "PBEsol": 0.42, "RPBE": 0.33}, "end_over_start_eV": {"r²SCAN": -0.35, "PBEsol": -0.38, "RPBE": -0.53}, "substitution_energy_eV": {"r²SCAN": -1.53, "PBEsol": -1.34, "RPBE": -1.43}, "binding_to_the_vacancy_eV": {"r²SCAN": 0.12, "PBEsol": 0.1, "RPBE": 0.08}, "activation_over_the_host's_own_atom_eV": {"r²SCAN": -0.04, "PBEsol": -0.05, "RPBE": 0.03}, "barrier_of_the_host's_own_atom_eV": {"r²SCAN": 0.41, "PBEsol": 0.36, "RPBE": 0.22}, "vacancy's_formation_energy_with_no_guest_eV": {"r²SCAN": 1.81, "PBEsol": 1.83, "RPBE": 1.63}, "log10_of_the_hop's_rate_per_s": {"100 °C": {"r²SCAN": 6.4, "PBEsol": 7.2, "RPBE": 8.4, "spread": 2.0}, "400 °C": {"r²SCAN": 9.5, "PBEsol": 10.0, "RPBE": 10.7, "spread": 1.2}}, "in_r²SCAN": {"with_no_vacancy": {"distance_from_the_site_Å": 0.0, "neighbours": {"Cu": {"count": 5, "shortest_Å": 2.55, "mean_Å": 2.65}, "Ta": {"count": 8, "shortest_Å": 2.61, "mean_Å": 2.91}}, "charge_e": null, "moment_μB": 0.0}, "at_the_start": {"neighbours": {"Cu": {"count": 4, "shortest_Å": 2.56, "mean_Å": 2.71}, "Ta": {"count": 8, "shortest_Å": 2.58, "mean_Å": 2.86}}, "charge_e": null, "moment_μB": 0.0, "atoms_near": "Cu -1.45 1.02 -1.85; Ta 1.33 -1.97 -1.00; Cu -1.56 2.12 0.27; Cu 0.69 0.29 -2.54; Ta -0.94 0.41 2.45; Ta 0.89 2.41 -0.92; Ta 2.24 0.53 1.46; Ta -2.84 -0.30 0.64; Ta -1.56 -1.80 -1.77; Cu 0.48 2.44 1.63; Ta 0.94 -1.99 2.10; Ta 3.04 0.27 -1.10"}, "at_the_top": {"neighbours": {"Cu": {"count": 3, "shortest_Å": 2.65, "mean_Å": 2.82}, "Ta": {"count": 9, "shortest_Å": 2.61, "mean_Å": 2.97}}, "charge_e": -1.61, "volume_Å³": 22.7, "moment_μB": 0.0, "atoms_near": "Ta 1.96 -1.29 -1.15; Ta -1.21 -1.25 -1.97; Cu -1.08 1.53 -1.87; Ta -2.59 0.47 0.62; Ta -0.56 1.22 2.38; Ta 1.42 -1.24 2.04; Cu 1.06 0.85 -2.54; Cu -1.09 2.70 0.17; Ta 2.59 1.26 1.28; Ta 0.24 -3.23 -0.07; Ta 1.30 2.98 -1.02; Ta -2.55 -2.39 0.18"}, "moving_most_across_the_top": "the guest", "at_the_end": {"neighbours": {"Cu": {"count": 1, "shortest_Å": 2.89, "mean_Å": 2.89}, "Ta": {"count": 9, "shortest_Å": 2.6, "mean_Å": 2.82}}, "charge_e": -1.98, "volume_Å³": 23.2, "moment_μB": 0.0}, "jump_Å": 1.92, "neighbours_left_behind": 6, "other_atoms_that_moved_over_1_Å": [], "band": [[0.0, 0.0], [0.1, 0.14], [0.8, 0.48], [1.4, 0.24], [1.7, -0.07], [1.9, -0.2], [1.9, -0.24]], "moved_with_spin": false, "rise_in_the_cell's_pressure_from_start_to_top_GPa": -0.01, "estimated_change_at_a_relaxed_volume_eV": {"barrier": 0.0}}}, {"hop": 2, "cell": 1, "between_sites_of": "Ta", "no_barrier": "Beside this guest, a host atom (Ta) moved into the vacancy, so the guest doesn't make this hop.", "no_binding": "The vacancy didn't stay open beside this guest.", "substitution_energy_eV": {"r²SCAN": -0.95, "PBEsol": -0.83, "RPBE": -0.85}, "barrier_of_the_host's_own_atom_eV": {"r²SCAN": 0.62, "PBEsol": 0.58, "RPBE": 0.61}, "vacancy's_formation_energy_with_no_guest_eV": {"r²SCAN": 2.23, "PBEsol": 2.27, "RPBE": 2.0}, "in_r²SCAN": {"with_no_vacancy": {"distance_from_the_site_Å": 0.2, "neighbours": {"Cu": {"count": 4, "shortest_Å": 2.67, "mean_Å": 2.74}, "Ta": {"count": 10, "shortest_Å": 2.53, "mean_Å": 3.0}}, "charge_e": -1.54, "volume_Å³": 21.2, "moment_μB": 0.0}, "at_the_start": {"neighbours": {"Cu": {"count": 4, "shortest_Å": 2.66, "mean_Å": 2.73}, "Ta": {"count": 10, "shortest_Å": 2.58, "mean_Å": 3.0}}, "charge_e": -1.54, "volume_Å³": 21.3, "moment_μB": 0.0, "atoms_near": "Ta 1.30 2.23 0.00; Ta -1.42 -2.13 -0.46; Cu -1.10 -1.01 2.21; Cu -0.12 1.38 -2.33; Cu 0.84 -2.30 1.24; Cu -0.21 -0.98 -2.63; Ta 1.38 -0.05 2.49; Ta -0.82 1.74 2.23; Ta -1.46 2.62 -0.28; Ta -2.97 0.27 0.64; Ta -2.54 0.20 -1.92; Ta 1.72 -2.45 -1.14; Ta 2.35 0.40 -2.21; Ta 3.28 -0.15 0.40"}}}, {"hop": 3, "cell": 2, "between_sites_of": "Ta", "no_barrier": "Beside this guest, a host atom (Cu) moved into the vacancy, so the guest doesn't make this hop.", "no_binding": "The vacancy didn't stay open beside this guest.", "substitution_energy_eV": {"r²SCAN": -1.23, "PBEsol": -1.07, "RPBE": -1.09}, "barrier_of_the_host's_own_atom_eV": {"r²SCAN": 0.22, "PBEsol": 0.18, "RPBE": 0.2}, "vacancy's_formation_energy_with_no_guest_eV": {"r²SCAN": 2.41, "PBEsol": 2.34, "RPBE": 2.19}, "in_r²SCAN": {"with_no_vacancy": {"distance_from_the_site_Å": 0.3, "neighbours": {"Cu": {"count": 6, "shortest_Å": 2.53, "mean_Å": 2.75}, "Ta": {"count": 6, "shortest_Å": 2.63, "mean_Å": 2.8}}, "charge_e": -1.46, "volume_Å³": 20.7, "moment_μB": 0.0}, "at_the_start": {"neighbours": {"Cu": {"count": 6, "shortest_Å": 2.51, "mean_Å": 2.71}, "Ta": {"count": 5, "shortest_Å": 2.61, "mean_Å": 2.77}}, "charge_e": -1.41, "volume_Å³": 20.8, "moment_μB": 0.0, "atoms_near": "Cu 1.97 1.07 -1.13; Cu -0.03 1.26 2.27; Cu 0.11 -1.18 2.31; Ta 0.31 -1.20 -2.29; Ta -0.85 -2.48 0.12; Cu -1.98 1.78 0.22; Ta -0.33 1.63 -2.16; Ta -2.41 -0.40 -1.30; Cu -2.18 -0.12 1.84; Cu 2.31 1.50 1.32; Ta 0.43 3.06 0.32; Cu 2.54 -1.01 1.68"}}}, {"hop": 4, "cell": 3, "between_sites_of": "Cu", "barrier_eV": {"r²SCAN": 1.51, "PBEsol": 1.41, "RPBE": 1.3}, "end_over_start_eV": {"r²SCAN": 0.27, "PBEsol": 0.25, "RPBE": 0.14}, "substitution_energy_eV": {"r²SCAN": -1.21, "PBEsol": -1.02, "RPBE": -1.14}, "binding_to_the_vacancy_eV": {"r²SCAN": 0.05, "PBEsol": 0.04, "RPBE": 0.04}, "activation_over_the_host's_own_atom_eV": {"r²SCAN": 0.32, "PBEsol": 0.27, "RPBE": 0.3}, "barrier_of_the_host's_own_atom_eV": {"r²SCAN": 1.14, "PBEsol": 1.1, "RPBE": 0.97}, "vacancy's_formation_energy_with_no_guest_eV": {"r²SCAN": 0.45, "PBEsol": 0.48, "RPBE": 0.47}, "log10_of_the_hop's_rate_per_s": {"100 °C": {"r²SCAN": -7.5, "PBEsol": -6.1, "RPBE": -4.7, "spread": 2.8}, "400 °C": {"r²SCAN": 1.9, "PBEsol": 2.6, "RPBE": 3.4, "spread": 1.5}}, "in_r²SCAN": {"with_no_vacancy": {"distance_from_the_site_Å": 0.0, "neighbours": {"Cu": {"count": 6, "shortest_Å": 2.5, "mean_Å": 2.68}, "Ta": {"count": 6, "shortest_Å": 2.58, "mean_Å": 2.76}}, "charge_e": -1.5, "volume_Å³": 19.2, "moment_μB": 0.0}, "at_the_start": {"neighbours": {"Cu": {"count": 5, "shortest_Å": 2.47, "mean_Å": 2.64}, "Ta": {"count": 6, "shortest_Å": 2.57, "mean_Å": 2.73}}, "charge_e": -1.58, "volume_Å³": 19.6, "moment_μB": 0.0, "atoms_near": "Cu -0.87 0.49 -2.26; Cu 1.41 2.01 -0.74; Ta 1.37 -1.00 -1.93; Ta 1.60 -1.39 1.47; Ta -1.18 0.09 2.29; Cu 1.27 1.47 1.73; Ta -2.61 -0.17 -0.40; Ta -1.08 2.43 0.02; Cu -1.15 -2.23 1.03; Cu -1.03 -2.24 -1.38; Ta 3.32 0.32 0.05"}, "at_the_top": {"neighbours": {"Cu": {"count": 3, "shortest_Å": 2.5, "mean_Å": 2.56}, "Ta": {"count": 7, "shortest_Å": 2.44, "mean_Å": 2.92}}, "charge_e": -1.37, "volume_Å³": 21.4, "moment_μB": 0.0, "atoms_near": "Ta 1.18 0.88 -1.95; Ta 1.13 -0.02 2.17; Cu -1.93 -1.06 -1.19; Cu -1.85 -1.10 1.36; Cu -1.09 1.88 -1.49; Ta 2.54 -1.14 -0.23; Ta 0.14 -2.95 0.94; Ta -1.57 1.28 2.37; Ta -3.06 1.08 -0.12; Ta 2.78 1.63 0.52; Cu -0.81 -0.28 -3.27; Cu 0.88 3.24 -0.42; Cu 0.82 2.78 2.01; Ta 0.13 -2.86 -2.12"}, "moving_most_across_the_top": "the guest", "at_the_end": {"neighbours": {"Cu": {"count": 3, "shortest_Å": 2.54, "mean_Å": 2.68}, "Ta": {"count": 8, "shortest_Å": 2.57, "mean_Å": 2.8}}, "charge_e": -1.74, "volume_Å³": 21.1, "moment_μB": 0.0}, "jump_Å": 3.29, "neighbours_left_behind": 7, "other_atoms_that_moved_over_1_Å": [], "band": [[0.0, 0.0], [0.1, 0.2], [0.6, 0.83], [1.4, 1.52], [2.2, 1.21], [2.9, 0.55], [3.2, 0.42], [3.3, 0.36]], "moved_with_spin": false, "rise_in_the_cell's_pressure_from_start_to_top_GPa": 0.19, "estimated_change_at_a_relaxed_volume_eV": {"barrier": 0.01}}}], "run_times": ["r²SCAN relaxations and elastic bands in our DFT code, for a hop into a vacancy, 7 runs (99 atoms): 32 to 65 s each on one H200.", "searches for lower electronic states, and single points in r²SCAN, PBEsol and RPBE, in our DFT code, 11 runs (99 to 100 atoms): 1,869 to 6,730 s each on 16 vCPUs (AMD EPYC).", "a search for paths on the learned potential PET-MAD-S 1.6, 4 runs (99 atoms): 516 to 760 s each on 4 vCPUs (AMD EPYC).", "searches for lower electronic states, and single points in r²SCAN, PBEsol and RPBE, in our DFT code, 4 runs (99 atoms): 159 to 176 s each on one H200.", "r²SCAN relaxations in our DFT code, of a guest on the host's site, 4 runs (100 atoms): 307 to 355 s each on 8 vCPUs (AMD EPYC, Intel Xeon).", "r²SCAN relaxations and elastic bands in our DFT code, for a hop into a vacancy (99 atoms): 32 s on one H100.", "r²SCAN relaxation of an element's crystal in our DFT code, 3 runs (1 atoms): 9 to 21 s each on 8 vCPUs (AMD EPYC).", "PBEsol relaxation of an element's crystal in our DFT code, 3 runs (1 atoms): 7 to 16 s each on 8 vCPUs (AMD EPYC).", "RPBE relaxation of an element's crystal in our DFT code, 3 runs (1 atoms): 7 to 20 s each on 8 vCPUs (AMD EPYC)."]}